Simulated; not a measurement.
{"formula": "AgCoInF6", "space_group": "P-31c", "property": "phonon spectrum", "method": {"name": "harmonic phonons by finite displacements in r²SCAN+U", "program": "The DFT code for the forces and phonopy 4.13 for the interpolation, with our own scripts for the force constants and sums", "known_error": "In our tests of r²SCAN on magnetic insulators, mostly with a U, the highest optical frequency at Γ, without any longitudinal shift, was typically 1% from the measured one and at worst 35% (17 crystals), and the entropy, which lacks the spins' part, up to 22% too low (4)."}, "notes": ["The force constants are from frozen waves at 4 distinct wavevectors, on a superlattice that is at least 11 Å across.", "The LO–TO splitting is from Born charges and ε∞ found by perturbation theory with PBEsol+U, on the crystal as relaxed in PBEsol+U, with a U of 3.32 eV on Co, so the longitudinal modes and the highest frequency are less sure than the rest.", "The optical frequencies at Γ are without the shift of the longitudinal modes.", "The sums over the modes are given whether or not the crystal survives to each temperature, and leave out anharmonicity, thermal expansion and the spins' part.", "An instability between the calculated wavevectors could be missed, as could a weak one to a uniform strain.", "The Debye temperature is that of a Debye spectrum with the same mean frequency, and can lie far from the usual one, which rests on the sound waves.", "The dispersion's lines are in the reciprocal axes of the conventional cell, and run from Γ up to the wave that doubles the primitive cell. A point with * is interpolated, which is least sure for the lowest branches, and can make a real mode imaginary. At ζ = 0 the longitudinal modes have their shift for that direction.", "The remaining notes are on the crystal's structure and ground state.", "In our tests on five chlorides and bromides, the gap in r²SCAN with a U was up to 1.5 eV too narrow. We have tested no fluoride, whose gap may be several eV too narrow.", "r²SCAN+U can choose the wrong magnetic order, or give one to a crystal that really has none."], "caution": "The crystal's structure or ground state is in some doubt; see the notes after the results.", "structure": {"cell": {"a": 5.545, "c": 9.928}, "sites": [["Ag", "2b", 0, 0, 0], ["Co", "2c", "1/3", "2/3", 0.25], ["In", "2d", "2/3", "1/3", 0.25], ["F", "12i", 0.0051, 0.3668, 0.1417]], "relaxed_in": "r²SCAN+U (U = 2.3 eV on Co)", "starting_structure": "a calculated one from the Alexandria database"}, "values": {"has_imaginary_modes": false, "highest_frequency_cm-1": 488, "optical_frequencies_at_gamma_cm-1": [47, 47, 63, 68, 74, 74, 90, 96, 99, 99, 99, 99, 102, 118, 118, 170, 175, 175, 179, 183, 188, 188, 194, 225, 225, 225, 225, 266, 266, 278, 278, 330, 340, 340, 348, 348, 355, 355, 360, 360, 360, 408, 408, 410, 437, 437, 445, 445, 467, 474, 474], "highest_longitudinal_frequency_at_gamma_cm-1": 488, "frequencies_at_zone_boundary_cm-1": {"A": [28, 28, 28, 28, 44, 44, 90, 90, 90, 90, 93, 93, 99, 99, 107, 107, 107, 107, 172, 172, 182, 182, 182, 182, 191, 191, 225, 225, 225, 225, 273, 273, 273, 273, 343, 343, 343, 343, 358, 358, 358, 358, 361, 361, 408, 408, 442, 442, 442, 442, 466, 466, 474, 474], "M": [29, 34, 43, 51, 63, 70, 71, 71, 76, 77, 80, 105, 113, 119, 122, 130, 132, 134, 145, 154, 169, 169, 173, 177, 179, 186, 208, 220, 228, 228, 281, 282, 285, 287, 315, 326, 351, 351, 355, 358, 376, 382, 382, 390, 402, 409, 410, 413, 446, 454, 458, 471, 478, 483], "L": [40, 40, 45, 45, 57, 57, 70, 70, 79, 79, 95, 95, 115, 115, 128, 128, 132, 132, 149, 149, 167, 167, 177, 177, 182, 182, 214, 214, 228, 228, 276, 276, 294, 294, 320, 320, 349, 349, 359, 359, 367, 367, 402, 402, 404, 404, 411, 411, 446, 446, 470, 470, 477, 477]}, "dispersion_cm-1": {"(ζ, 0, 0)": {"ζ = 0": [0, 0, 0, 47, 47, 63, 68, 74, 74, 89, 96, 99, 99, 99, 102, 106, 118, 118, 170, 175, 179, 183, 188, 188, 189, 194, 225, 225, 225, 226, 266, 266, 278, 280, 330, 340, 340, 348, 352, 355, 355, 360, 360, 408, 408, 409, 411, 437, 437, 445, 467, 474, 474, 488], "ζ = 1/4*": [23, 34, 39, 47, 58, 66, 71, 74, 75, 83, 93, 96, 101, 108, 108, 111, 123, 124, 160, 161, 174, 179, 181, 187, 194, 195, 213, 216, 225, 227, 275, 275, 281, 284, 322, 336, 346, 348, 354, 354, 365, 369, 373, 402, 405, 409, 412, 433, 443, 447, 457, 474, 475, 486], "ζ = 1/2": [29, 34, 43, 51, 63, 70, 71, 71, 76, 77, 80, 105, 113, 119, 122, 130, 132, 134, 145, 154, 169, 169, 173, 177, 179, 186, 208, 220, 228, 228, 281, 282, 285, 287, 315, 326, 351, 351, 355, 358, 376, 382, 382, 390, 402, 409, 410, 413, 446, 454, 458, 471, 478, 483]}, "(ζ, ζ, 0)": {"ζ = 0": [0, 0, 0, 47, 47, 63, 68, 74, 74, 89, 96, 99, 99, 99, 102, 106, 118, 118, 170, 175, 179, 183, 188, 188, 189, 194, 225, 225, 225, 226, 266, 266, 278, 280, 330, 340, 340, 348, 352, 355, 355, 360, 360, 408, 408, 409, 411, 437, 437, 445, 467, 474, 474, 488], "ζ = 1/3*": [49, 49, 57, 57, 69, 71, 71, 71, 77, 78, 78, 83, 95, 117, 128, 128, 138, 138, 142, 142, 166, 166, 182, 182, 193, 193, 205, 205, 222, 228, 278, 279, 284, 284, 319, 319, 359, 362, 365, 365, 376, 376, 383, 386, 401, 401, 411, 411, 457, 457, 457, 468, 478, 478], "ζ = 1/2": [29, 34, 43, 51, 63, 70, 71, 71, 76, 77, 80, 105, 113, 119, 122, 130, 132, 134, 145, 154, 169, 169, 173, 177, 179, 186, 208, 220, 228, 228, 281, 282, 285, 287, 315, 326, 351, 351, 355, 358, 376, 382, 382, 390, 402, 409, 410, 413, 446, 454, 458, 471, 478, 483]}, "(0, 0, ζ)": {"ζ = 0": [0, 0, 0, 47, 47, 63, 74, 74, 89, 92, 96, 99, 99, 99, 99, 103, 118, 118, 170, 175, 175, 179, 183, 188, 188, 194, 225, 225, 225, 225, 266, 266, 278, 278, 340, 340, 348, 348, 355, 355, 360, 360, 360, 361, 408, 408, 437, 437, 445, 445, 459, 467, 474, 474], "ζ = 1/4*": [14, 14, 24, 40, 40, 58, 80, 80, 90, 93, 97, 97, 97, 101, 101, 102, 114, 114, 170, 176, 178, 178, 186, 186, 187, 194, 225, 225, 225, 225, 268, 268, 276, 276, 341, 341, 347, 347, 356, 356, 360, 360, 360, 361, 408, 408, 439, 439, 444, 444, 461, 467, 474, 474], "ζ = 1/2": [28, 28, 28, 28, 44, 44, 90, 90, 90, 90, 93, 93, 99, 99, 107, 107, 107, 107, 172, 172, 182, 182, 182, 182, 191, 191, 225, 225, 225, 225, 273, 273, 273, 273, 343, 343, 343, 343, 358, 358, 358, 358, 361, 361, 408, 408, 442, 442, 442, 442, 466, 466, 474, 474]}}, "density_of_states": {"bin_width_cm-1": 25, "percent_of_modes": [0, 6, 8, 8, 7, 4, 6, 8, 5, 3, 1, 6, 2, 3, 9, 4, 7, 3, 5, 3]}, "mean_frequency_cm-1": 239, "mean_frequency_by_element_cm-1": {"Ag": 83, "Co": 212, "In": 174, "F": 280}, "debye_temperature_of_the_mean_frequency_K": 458, "widest_gap_cm-1": 36, "branch_groups": [{"branches": 30, "range_cm-1": [0, 230], "kinetic_energy_percent": {"F": 51, "Ag": 20, "In": 16, "Co": 13}}, {"branches": 4, "range_cm-1": [266, 295], "kinetic_energy_percent": {"F": 93}}, {"branches": 20, "range_cm-1": [315, 488], "kinetic_energy_percent": {"F": 85}}], "zero_point_energy_meV_per_atom": 44.4, "vibrational_free_energy_meV_per_atom": {"50 K": 44, "100 K": 40, "200 K": 24, "298 K": -2, "600 K": -120, "1000 K": -335}, "vibrational_entropy_J_per_K_mol_atoms": {"50 K": 3.9, "100 K": 10.0, "200 K": 20.8, "298 K": 29.0, "600 K": 45.2, "1000 K": 57.6}, "isochoric_heat_capacity_J_per_K_mol_atoms": {"50 K": 6.1, "100 K": 12.0, "200 K": 19.0, "298 K": 21.8, "600 K": 24.1, "1000 K": 24.6}, "isochoric_specific_heat_at_298_K_J_per_g_K": 0.495, "mean_on_site_force_constant_N_per_m": {"Ag": 53, "Co": 205, "In": 340, "F": 107}, "rms_displacement_along_one_axis_at_298_K_Å": {"Ag": 0.13, "Co": 0.122, "In": 0.118, "F": 0.149}, "rms_displacement_along_one_axis_at_0_K_Å": {"Ag": 0.047, "Co": 0.047, "In": 0.041, "F": 0.069}, "rms_displacement_by_axis_at_298_K_Å": {"Ag": {"c": 0.125, "perpendicular to c": 0.133}, "Co": {"c": 0.151, "perpendicular to c": 0.104}, "In": {"c": 0.145, "perpendicular to c": 0.102}, "F": {"c": 0.167, "perpendicular to c": 0.14}}}, "ground_state": {"method": "r²SCAN+U", "program": "dft", "energy_above_hull_meV_per_atom": 43, "magnetic_order": "ferromagnetic", "kind_of_order_is_decided_in_this_method": false}, "notes_on_the_results": {"notes": ["The zone's boundary is listed only where a wave doubles the cell. The softest mode there has 31% of its kinetic energy on F, 31% on In, 22% on Ag and 16% on Co, and moves the atoms mostly perpendicular to c.", "The forces are those of its calculated ferromagnetic order at 0 K.", "The remaining notes are on the crystal's structure and ground state.", "The magnetic order is undecided, since the lowest states are too close to rank with confidence."]}, "run_times": {"this_property": ["r²SCAN+U single point, 48 runs (spin-polarised): from 24 s (18 atoms, 144 k-points) to 4.8 min (36 atoms, 72 k-points) on 16 vCPUs, summing to 1.9 h.", "PBEsol+U single point, 5 runs (18 atoms, spin-polarised): from 17 s (32 k-points, light settings) to 70 s (196 k-points) on 4 vCPUs (Intel Xeon), summing to 2.6 min.", "PBEsol+U search for the lowest filling of the orbitals, 2 runs (18 atoms, 12 k-points, spin-polarised, light settings): 9 s to 1.9 min each on 4 vCPUs (Intel Xeon).", "PBEsol+U relaxation (18 atoms, 48 k-points, spin-polarised, 6 steps): 13 s on 16 vCPUs (Intel Xeon).", "PBEsol+U single point with band energies, 2 runs (18 atoms, 196 k-points, spin-polarised): 23 s (bands at 27 k-points) and 33 s (bands at 35 k-points) on 16 vCPUs (Intel Xeon).", "PBEsol+U DFPT permittivity and Born charges with their ground state (18 atoms, 108 k-points, 144-point k-mesh for the field's response in a reduced basis, spin-polarised): 4.5 min on 16 vCPUs (Intel Xeon).", "phonopy, phonon spectrum and thermal properties from given force constants (18 atoms): 5 s on 4 vCPUs (AMD EPYC).", "phonopy, phonon density of states from given force constants (18 atoms): 3 s on 4 vCPUs (AMD EPYC).", "phonopy, phonon dispersion from given force constants (18 atoms): 2 s on 4 vCPUs (AMD EPYC).", "Together these used 32 vCPU-hours."]}}